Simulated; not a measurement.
{"formula": "Na2PbMnBr6", "space_group": "R3", "property": "orbital make-up of the electronic states", "method": {"name": "r²SCAN+U+rVV10 (U = 1.7 eV on Mn), with Löwdin's projections of the states", "program": "our DFT code", "known_error": "In our tests on eleven compounds of Cr to Ni, VASP's U, which acts on other orbitals than our DFT code's, gave the d states 1 to 9 points more of the valence edge, in one made the lowest empty state another band's, and moved the d states' centre up by up to 0.4 eV and the anion's p down by up to 0.6 in the five where those were compared, while another choice of orbitals often changes a share by 10 to 60% of itself."}, "notes": ["Our DFT code projects the states on free atoms' orbitals, made orthogonal by Löwdin's method, and our own script averages over energy, so counts and shares are approximate.", "A shell's centre is the mean energy of the middle 80% of its filled states, over all its element's atoms, and its marks are the means around their 10% and 90% points. Its count includes its share of the bonds, so a formally empty shell has one too.", "Energies are from the valence-band top, and states are counted down to −12 eV, or −17 for Pb 6s, Pb 6p and Br 4p. A shell may have gaps between its marks, so its centre is a mean and needn't be a level. Weight in a distant band can pull a mark far out, and the centre too.", "The U lowers the filled states of the shell that it acts on and raises the empty ones, so these figures depend on its size.", "The shares of the highest filled and the lowest empty state are means over any states that are degenerate with them. Those within 0.3 eV can differ, since a flatter band nearby can outweigh that state.", "The rest of the states lies in shells that aren't named, such as most elements' outer s, or in no orbital, as between the atoms. Most metals' empty p shells aren't projected on, so their neighbours' counts and shares take in part of that weight.", "These states are calculated without spin–orbit coupling, which would split Br 4p and Pb 6p.", "The remaining notes are on the crystal's structure and ground state.", "In our tests on five chlorides and bromides, the gap in r²SCAN with a U was up to 1.5 eV too narrow.", "With spin–orbit coupling a gap in r²SCAN+U+rVV10 is usually too narrow, so it needn't be nearer the real one than the gap without.", "r²SCAN+U+rVV10 can choose the wrong magnetic order, or give one to a crystal that really has none."], "values": {"filled_shells": {"Pb 6s": {"electrons_per_atom": 2.0, "centre_eV": -6.52, "lower_mark_eV": -7.7, "upper_mark_eV": -0.7}, "Pb 6p": {"electrons_per_atom": 1.4, "centre_eV": null, "lower_mark_eV": null, "upper_mark_eV": -1.5}, "Mn 3d": {"electrons_per_atom": 5.2, "centre_eV": -3.26, "lower_mark_eV": -3.9, "upper_mark_eV": -1.2}, "Br 4p": {"electrons_per_atom": 5.6, "centre_eV": -1.73, "lower_mark_eV": -3.3, "upper_mark_eV": -0.7}}, "shares_within_0.3_eV_of_the_valence_band_top_percent": {"Br 4p": 77, "Mn 3d": 11, "Pb 6s": 10, "Pb 6p": 1, "the rest": 1}, "shares_within_0.3_eV_of_the_conduction_band_bottom_percent": {"Pb 6p": 45, "Mn 3d": 28, "Br 4p": 9, "the rest": 19}, "shares_of_the_highest_filled_state_percent": {"Br 4p": 75, "Pb 6s": 12, "Mn 3d": 11, "Pb 6p": 1, "the rest": 1}, "shares_of_the_lowest_empty_state_percent": {"Pb 6p": 47, "Mn 3d": 20, "Br 4p": 9, "the rest": 24}}, "structure": {"cell": {"a": 7.235, "c": 19.61}, "sites": [["Na", "3a", 0, 0, 0], ["Na", "3a", 0, 0, 0.4922], ["Pb", "3a", 0, 0, 0.1925], ["Mn", "3a", 0, 0, 0.6876], ["Br", "9b", 0.0085, 0.3611, 0.4253], ["Br", "9b", 0.0362, 0.6625, 0.2663]], "relaxed_in": "r²SCAN+U+rVV10 (U = 1.7 eV on Mn)", "starting_structure": "a calculated one from the Alexandria database"}, "ground_state": {"method": "r²SCAN+U+rVV10", "program": "our DFT code", "energy_above_hull_meV_per_atom": 39, "magnetic_order": "antiferromagnetic"}, "notes_on_the_results": {"notes": ["Part of Pb 6p lies far down, among the s bands, which pull its lower mark down to −14.0 eV, and can pull its centre too, which comes out at −3.86 eV, so neither is given as a value.", "The remaining notes are on the crystal's structure and ground state.", "The spins lie 7.2 Å or more apart and hardly couple, so they would be paramagnetic at all but the lowest temperatures."]}, "run_times": {"this_property": ["Our DFT code, r²SCAN+U+rVV10 single point with density of states (20 atoms, 48 k-points, 405-point k-mesh for the density of states, spin-polarised): 4.1 min on 16 vCPUs (Intel Xeon)."]}}